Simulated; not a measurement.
{"formula": "YbCuSi", "space_group": "P6_3/mmc", "property": "magnetic ground state among collinear orders", "method": {"name": "r²SCAN", "program": "dft", "known_error": "On compounds of Ce, Yb and the actinides in our tests, it told rightly whether a magnet has a net moment or is an antiferromagnet in 29 of 41, and gave moments to 30 of 43 that have no magnetic order."}, "notes": ["The moments are spins alone, and a site's is that within a sphere whose radius is about 0.4 of its atom's shortest bond.", "The values with spin–orbit coupling rest on a further run, with no atom moved and the spins started along c. All the others leave it out.", "r²SCAN binds trivalent Yb too weakly, by about 0.6 eV for each Yb atom beyond its usual error, and divalent YbCl₂ by 0.4, in our tests against measurement. It also puts Yb's filled 4f levels too high, which narrows the gap of a compound of divalent Yb or closes it."], "caution": "Some of these results are doubtful; see the notes after them.", "values": {"magnetic_order": "antiferromagnetic", "kind_of_order_is_decided_in_this_method": false, "net_moment_μB_per_formula_unit": 0.0, "site_moments_μB": {"Yb": [0.4, -0.4]}, "with_spin_orbit": {"sizes_of_spin_moments_μB": {"Yb": 0.26}}, "without_it_on_the_same_k_points": {"sizes_of_spin_moments_μB": {"Yb": 0.41}}, "list_of_orders": [{"order": "spins opposed in half of the Yb–Yb pairs at 3.96 Å and 2/3 at 4.05 Å", "energy_meV_per_magnetic_atom": -3.3}, {"order": "the ground state's order (spins opposed in half of the Yb–Yb pairs at 3.96 Å and none at 4.05 Å)", "energy_meV_per_magnetic_atom": -2.3}, {"order": "spins opposed in none of the Yb–Yb pairs at 3.96 Å and 2/3 at 4.05 Å", "energy_meV_per_magnetic_atom": -1.7}, {"order": "spins opposed in all of the Yb–Yb pairs at 3.96 Å and 2/3 at 4.05 Å", "energy_meV_per_magnetic_atom": -1.0}, {"order": "parallel spins", "energy_meV_per_magnetic_atom": 0}]}, "structure": {"cell": {"a": 4.059, "c": 7.824}, "sites": [["Yb", "2a", 0, 0, 0], ["Cu", "2c", "1/3", "2/3", 0.25], ["Si", "2d", "1/3", "2/3", 0.75]], "relaxed_in": "r²SCAN", "starting_structure": "a measured one from the Crystallography Open Database"}, "ground_state": {"method": "r²SCAN", "program": "dft", "energy_above_hull_meV_per_atom": 0}, "notes_on_the_results": {"notes": ["By their coarse meshes of k-points, the list's energies can be several meV off.", "Its volume ends 6% larger and its cell's c ends 9% longer than in the measured structure from which it began, which is beyond the usual error.", "Learned potentials relaxed some other structures of this formula and put them higher, and DFT didn't calculate them, so one may still be lower.", "The magnetic order is undecided, since the lowest states are too close to rank with confidence. One of them has a net moment of 0.5 μB per formula unit, and the values are for another. Spins are opposed in half of the Yb–Yb pairs at 3.91 Å and in none at 4.06 Å. The spins form (001) layers 3.9 Å apart, two up and two down. DFT often gives a metal weak moments that the real one lacks, so this one's may not be real.", "This is the lowest state found from 12 collinear starts. The list's distances and energies, per Yb, are from rougher runs with fewer k-points, on the structure relaxed from parallel spins. With the two compared states relaxed and with the full k-points, this state lies 3.5 meV per Yb below parallel spins. The order that is lowest in the list ends 0.2 meV per Yb above this one. The list leaves out further states, from +0.6 up.", "Spin–orbit coupling takes the ground state's density of states at the Fermi level from 1.56 to 2.17 per eV per atom. So large a change may come from a sharp peak, and is then unreliable."]}}